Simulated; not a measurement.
{"formula": "Sc2MgIr3", "space_group": "Cmmm", "property": "Mössbauer parameters", "of": {"nucleus": "193Ir"}, "method": {"name": "r²SCAN", "program": "dft", "known_error": "These runs use's own PAW data, which differ from the ground state's."}, "notes": ["Spin–orbit coupling is left out, which can move the gradients at and beside Ir. In our tests it moved some heavy elements' by next to nothing, and Bi's in Bi₂Se₃ by over half.", "Where the asymmetry is near 1, the signs and Vzz's axis say little."], "caution": "Some of these results are doubtful; see the notes after them.", "structure": {"cell": {"a": 4.469, "b": 13.38, "c": 3.198}, "sites": [["Sc", "4i", 0, 0.3365, 0], ["Mg", "2a", 0, 0, 0], ["Ir", "2c", 0.5, 0, 0.5], ["Ir", "4j", 0, 0.167, 0.5]], "relaxed_in": "r²SCAN", "starting_structure": "a calculated one from the Alexandria database"}, "values": {"sites": {"Ir1": {"isomer_shift_mm_per_s": 0.47, "quadrupole_splitting_mm_per_s": -1.83, "Vzz_1e21_V_per_m2": -10.4, "asymmetry": 0.96, "Vzz_axis": "along a"}, "Ir2": {"isomer_shift_mm_per_s": 0.79, "quadrupole_splitting_mm_per_s": -0.83, "Vzz_1e21_V_per_m2": -5.33, "asymmetry": 0.19, "Vzz_axis": "along b"}}, "mean_isomer_shift_mm_per_s": 0.68}, "ground_state": {"method": "r²SCAN", "program": "dft", "energy_above_hull_meV_per_atom": 0, "magnetic_order": "none"}, "notes_on_the_results": {"notes": ["The parameters are for atoms at rest. Velocities are for the γ ray of 73 keV. The splitting has the sign of eQVzz, for the ground level's tabulated quadrupole moment Q of +751 mb (Stone, IAEA, INDC(NDS)-0833, 2021). A site's number counts its element's sites in the structure's order.", "At Ir1, a coarser mesh of k-points changes the quadrupole splitting by 0.12 mm/s.", "At Ir2, a coarser mesh of k-points changes the quadrupole splitting by 0.04 mm/s.", "By Löwdin's projections in the DFT code, Ir1's d orbitals hold 8.34 electrons, and dxy + dx²−y² − (dxz + dyz)/2 − dz² is −0.11, with z along the axis of Vzz; Ir2's d orbitals hold 8.23 electrons, and dxy + dx²−y² − (dxz + dyz)/2 − dz² is −0.05, with z along the axis of Vzz. These counts move charge from anions to cations, so they compare only between sites with like neighbours, and to about 0.03 electron. A positive imbalance makes Vzz more positive, but uneven p orbitals, which aren't counted, often outweigh it.", "The isomer shift is against Ir metal, from the density at the nucleus by a straight line that is fitted to the measured shifts of 7 sites. So few sites make the known error itself unsure, and five of them are complex ions, which we calculated in salts of our own choice."]}, "run_times": {"this_property": ["r²SCAN single point with electric field gradients (6 atoms, 3,888 k-points): 3.3 min on 4 vCPUs (Intel Xeon).", "r²SCAN single point with electric field gradients on a coarser k-mesh as a check (6 atoms, 1,920 k-points): 27 s on 4 vCPUs (Intel Xeon).", "r²SCAN single point (6 atoms, 936 k-points): 28 s on 4 vCPUs (AMD EPYC).", "Together these used 17 vCPU-minutes."]}}